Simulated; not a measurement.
{"formula": "Sc4Nb2N3S3", "space_group": "C2/c", "property": "relaxed structure and formation energy", "method": {"name": "r²SCAN", "program": "dft", "known_error": "On compounds other than oxides and halides in our tests, it missed measured formation enthalpies by 0.06 eV per atom and volumes by 1.6% on average. Its competing phases and elements may have used any of our builds. Put on one zero, their energies agreed within 0.13 meV per atom in nine of ten, but about one magnetic run in fifty ended in another state."}, "notes": ["A learned potential took the relaxation's first steps, and DFT finished it. No distortion of lower symmetry was looked for, except any that an order of spins or orbitals brings, so the crystal may be unstable against one.", "The hull is built from a list of measured and predicted phases of these elements, in the same method. Most of those were relaxed by a learned potential and then loosely by DFT, which in a few left the potential's cell as it was.", "In our tests the cohesive energies of 22 transition metals missed by 0.4 eV per atom on average, and a compound carries its elements' errors in proportion.", "The states at the Fermi level are averaged over about 0.1 eV.", "A label such as Sc1 counts that element's sites, in the structure's order.", "Our list of phases has no other structure of this formula, so none was compared."], "values": {"formation_energy_eV_per_atom": -1.832, "energy_above_hull_meV_per_atom": 121, "cohesive_energy_eV_per_atom": 6.18, "band_gap_eV": 0.0, "states_at_fermi_level_per_eV_per_atom": 0.31, "unenhanced_sommerfeld_coefficient_mJ_per_K2_per_mol_of_atoms": 0.74, "density_g_per_cm3": 5.0, "volume_Å3_per_atom": 13.93, "magnetic_order": "none", "dimensions_of_bonding": 3, "is_polar": false, "nearest_neighbours_Å": {"Sc–N": 2.2, "Nb–N": 2.23, "Nb–S": 2.59}, "neighbours": {"Sc1 and Sc2": "3 N at 2.20 to 2.25 Å, 3 S at 2.60 to 2.63 Å, 4 Nb at 2.93 to 3.41 Å and 6 Sc at 3.03 to 3.45 Å [ScN₃S₃ octahedron, angles 81 to 98°]", "Nb": "3 N (1 at 2.23, 1 at 2.24 and 1 at 2.25 Å), 3 S (1 at 2.59, 1 at 2.62 and 1 at 2.65 Å), 1 Nb at 2.74 Å and 8 Sc at 2.93 to 3.41 Å [NbN₃S₃ octahedron, angles 76 to 104°]", "N1 and N2": "4 Sc at 2.20 to 2.25 Å and 2 Nb at 2.23 to 2.25 Å", "S1 and S2": "4 Sc at 2.60 to 2.63 Å and 2 Nb at 2.59 to 2.65 Å"}, "lowest_mixture_of_other_formulas": [{"formula": "Sc5S6", "space_group": "C2/m", "share_of_atoms": 0.458, "formation_energy_eV_per_atom": -2.213, "structure_is_from": "Alexandria"}, {"formula": "ScNbN2", "space_group": "P6_3/mmc", "share_of_atoms": 0.333, "formation_energy_eV_per_atom": -1.874, "structure_is_by_analogy": true}, {"formula": "Nb2N", "space_group": "P-31m", "share_of_atoms": 0.125, "formation_energy_eV_per_atom": -1.052, "structure_is_from": "the Materials Project"}, {"formula": "ScN", "space_group": "Fm-3m", "share_of_atoms": 0.083, "formation_energy_eV_per_atom": -2.18, "structure_is_from": "the Materials Project"}], "energy_above_that_mixture_meV_per_atom": 121}, "structure": {"cell": {"a": 9.966, "b": 5.811, "c": 12, "beta": 105.77}, "sites": [["Sc", "8f", 0.1163, 0.0866, 0.1007], ["Sc", "8f", 0.2186, 0.0817, 0.3993], ["Nb", "8f", 0.0479, 0.4235, 0.9099], ["N", "4c", 0.25, 0.25, 0], ["N", "8f", 0.0879, 0.2357, 0.5002], ["S", "4e", 0, 0.903, 0.25], ["S", "8f", 0.1604, 0.4203, 0.2513]], "relaxed_in": "r²SCAN", "before_relaxation": {"source": "a calculated one from the Open Quantum Materials Database", "space_group": "C2/c", "cell": {"a": 9.926, "b": 5.765, "c": 12.129, "beta": 105.67}, "sites": [["Sc", "8f", 0.1167, 0.0854, 0.1013], ["Sc", "8f", 0.2173, 0.0825, 0.3987], ["Nb", "8f", 0.0501, 0.4201, 0.9085], ["N", "4c", 0.25, 0.25, 0], ["N", "8f", 0.0871, 0.2384, 0.5002], ["S", "4e", 0, 0.9044, 0.25], ["S", "8f", 0.1608, 0.4214, 0.2509]]}}, "notes_on_the_results": {"notes": ["Through its 3 N and 3 S, each Sc shares a face with 1 Sc, edges with 5 Sc and 4 Nb, and corners with 5 Sc (Sc–N/S–Sc 132 to 180°) and 4 Nb. Through its 3 N and 3 S, Nb shares a face with 1 Nb, edges with 8 Sc and 1 Nb, and corners with 8 Sc and 1 Nb (Nb–N–Nb 180°).", "The formation energy is relative to hcp Sc (ferromagnetic in r²SCAN, unlike the real metal; the moments lower that metal by about 40 meV per Sc atom), bcc Nb, N₂ molecules and orthorhombic S₈.", "No lower state came from starting with parallel or opposed spins."]}, "run_times": {"relaxation_and_ground_state": ["The learned potential PET-MAD, first guess at the structure, which DFT may not use (24 atoms): 21 s on 4 vCPUs (Intel Xeon).", "r²SCAN single point, 11 runs: from 10 s (24 atoms, 96 k-points, light settings) to 52 s (48 atoms, 48 k-points, spin-polarised, light settings) on 16 vCPUs (Intel Xeon), summing to 5.3 min.", "r²SCAN relaxation (24 atoms, 144 k-points, 7 steps): 39 s on 16 vCPUs (Intel Xeon).", "r²SCAN single point with band energies (24 atoms, 144 k-points, bands at 219 k-points): 47 s on 16 vCPUs (Intel Xeon).", "Together these used 1.8 vCPU-hours."]}}